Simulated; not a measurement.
{"formula": "RbK2GdTa2O8", "space_group": "P-3m1", "property": "effective masses", "method": {"name": "r²SCAN without spin–orbit coupling or phonons, as the bare bands' conductivity masses, averaged over each edge's carriers at 300 K", "program": "The DFT code and BoltzTraP2 26.3.1", "known_error": "We have no test on magnets or on bands as narrow as its holes', whose masses depend strongly on the functional, and whose real carriers often hop as small polarons."}, "notes": ["A carrier's mass is the harmonic mean over directions.", "The distance to the next band is the least at one k-point, among the states within 0.1 eV of the edge.", "A density-of-states mass is that of one band with both spins which would hold as many carriers.", "Spin–orbit coupling on its heavy atoms can change the masses markedly.", "The moments are held in their order, which a real crystal may have lost at 300 K. Another order, even of nearly the same energy, can halve or double a heavy mass.", "The remaining notes are on the crystal's structure and ground state.", "In a wide-gap oxide of Ti, V, Nb, Ta, Mo or W, the gap in r²SCAN is typically 0 to 15% below the measured edge of absorption, by our tests.", "r²SCAN can choose the wrong magnetic order, or give one to a crystal that really has none."], "caution": "Some of these results are doubtful; see the notes after them.", "values": {"electron_mass_mₑ": 0.54, "electron_masses_by_direction_mₑ": {"in the ab plane": 0.49, "along c": 0.67}, "electron_density_of_states_mass_mₑ": 0.37, "effective_density_of_conduction_states_at_300_K_per_cm3": 5.6e+18, "conduction_bottom_at": "Γ", "distance_to_the_next_conduction_band_of_its_spin_eV": 0.17, "distance_to_the_conduction_bottom_of_the_other_spin_eV": 0.05, "hole_mass_mₑ": 6.5, "hole_masses_by_direction_mₑ": {"in the ab plane": 6.7, "along c": 6.0}, "hole_density_of_states_mass_mₑ": 13, "effective_density_of_valence_states_at_300_K_per_cm3": 1.2e+21, "valence_top_at": "M", "distance_to_the_next_valence_band_of_its_spin_eV": 0.0, "distance_to_the_valence_top_of_the_other_spin_eV": 0.0}, "structure": {"cell": {"a": 6.171, "c": 7.725}, "sites": [["Rb", "1a", 0, 0, 0], ["K", "2d", "1/3", "2/3", 0.3271], ["Gd", "1b", 0, 0, 0.5], ["Ta", "2d", "1/3", "2/3", 0.7696], ["O", "2d", "1/3", "2/3", 0.0032], ["O", "6i", 0.1714, 0.8286, 0.6785]], "relaxed_in": "r²SCAN", "starting_structure": "a calculated one from the Open Quantum Materials Database"}, "ground_state": {"method": "r²SCAN", "program": "dft", "energy_above_hull_meV_per_atom": 47, "magnetic_order": "ferromagnetic", "kind_of_order_is_decided_in_this_method": false}, "notes_on_the_results": {"notes": ["The valence band comes within 0.02 eV of its top at Γ too.", "HSE06 puts a band edge in another valley, so the masses may differ from these.", "The remaining notes are on the crystal's structure and ground state.", "The magnetic order is undecided, since the lowest states are too close to rank with confidence."]}, "run_times": {"this_property": ["r²SCAN single point with band energies, 5 runs (14 atoms, 144 k-points, spin-polarised): from 7 s (bands at 38 k-points) to 79 s (bands at 104 k-points) on 16 vCPUs, summing to 2.3 min.", "BoltzTraP2, band interpolation and Boltzmann transport (14 atoms, 22 bands, 335 irreducible k-points): 9 s on 4 vCPUs (AMD EPYC).", "Together these used 37 vCPU-minutes."]}}